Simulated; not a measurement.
{"what": "the O 1s XPS line, atom by atom", "series": ["the O 1s line in this stack, by the atom's bonds and depth, with typical atoms of the commonest and the most unlike bondings"], "stack": "SiO₂ on Si₃N₄ (model 2)", "model": "The clean cell has 264 atoms and is 11.3 × 11.3 Å in the plane. It repeats 14 Å of amorphous Si₃N₄ and 12 Å of amorphous SiO₂, with no vacuum. The two glasses are one small, fully bonded network, of about 2.8 g/cm³ in the nitride and 2.3 in the oxide. 11% of the nitride's atoms are H, which its band edges and permittivity leave out. The cell is one of 48 networks that were annealed by switching bonds under a model of springs, with 17 H atoms on chosen sorts of site. The learned potential PET-MAD relaxed the lowest, and r²SCAN chose among eight for a low energy, a clean gap and a usual density. The cell was aged until 47 anneals and pushes with PET-MAD proposed nothing that r²SCAN put 0.01 eV lower. r²SCAN then relaxed its atoms and its period. A real interface has many local structures, and this is only one.", "method": "XPS binding energies by ΔSCF in VASP 6.6.1, with plane waves to 420 eV and PAW potentials, in the screened hybrid HSE06, the meta-GGA r²SCAN and the GGA PBEsol, each self-consistent. A binding energy is the total energy with one core electron taken from one atom, less the ground state's, with the atoms held. The valence electrons relax about the hole. The hole is spherical and has no spin, and the other core electrons are frozen, so there are no multiplets, spin–orbit splittings, satellites or widths. The structures were relaxed beforehand in our DFT code's HSE06. The runs have the one k-point (¼, ¼, ¼). The electron leaves the cell, and the hole's periodic images are removed by this study's own solution of Komsa and Pasquarello's model, with the layers' calculated optical permittivities. That leaves a lone hole at its nearest interface, with the thick layer on each side going on for ever, and with any layer of under 8.5 Å between them as it is. No layer has free carriers. The PAW files are H, N, O and Si_GW. VASP's warning from BRMIX comes once, as a charged cell's run starts from neutral atoms' densities, and is harmless there. Where mixing didn't settle, a run went on by direct minimisation, and any error from FEXCP is that first try's.", "known_errors": "Against measurements, this study's HSE06 values (r²SCAN's at metals) were off on average by 0.32 eV (28.4%) in 55 shifts of atoms at interfaces or defects (with the right sign in 50 of the 51 of 0.3 eV or more), 0.33 eV (12.1%) in 16 shifts between layers (with the right sign in 16 of the 16 of 0.3 eV or more) and 0.42 eV (42% of a typical shift of 1 eV) in 38 lines counted from another element's or from a metal's Fermi level. Our marks are 25% with nine right signs in ten for each of the first two groups, and 0.5 eV for the third. By those, the first misses. Without GeO₂'s values, whose miss led us to change Ge's PAW file, the first group was 0.29 eV (26.6%) off, and the first misses. 49 more measured values have no calculated one. A measured peak's assignment to a bonding is itself often inferred, and some were measured on another shell, as Ga's and Ge's 3d. Of the shifts in the first two groups, O's 12 were 0.50 eV (32.1%) off. As a test of the frozen core, HSE06's shifts between gas molecules were set against all-electron ΔSCF in PySCF: O 1s was, on average over 15 shifts, 0.02 eV (1%) off. In r²SCAN, a cell of twice the area moved six shifts in three clean stacks by up to 0.04 eV (4% of a shift of 1 eV), and a 4 × 4 mesh of k-points by up to 0.01. A shift between two layers includes this model's interface dipole. Its error can only be judged from the band offsets, which have the functional's own error too. In our DFT code's HSE06 its barrier for holes from amorphous Si₃N₄ into amorphous SiO₂, as a mean over its interfaces, is 0.03 eV (1%) over one laboratory's measurement.", "conventions": "A shift is positive where the binding energy is higher, and counts from a layer's mean line in the clean stack: O 1s from that of the amorphous SiO₂. A mean line is that of the layer's regular inner atoms, with their mean initial state and the mean screening of up to three of them. A shift's initial-state part is that of the core's Kohn–Sham level in the ground state, and its final-state part is the rest, which comes from how the hole is screened. Each binding energy is calculated as a difference from the same line in a gas, and put on an absolute scale by the measured O 1s at 539.9 eV in H₂O (as given in Huang, J. Chem. Theory Comput., 20, 7990, 2024). A shift uses no measured value. The valence edge of amorphous Si₃N₄ is its bulk's, at the layer's middle in the clean stack, in each functional's own bands, and a crystal's includes spin–orbit coupling. Its distance from this cell's last filled level is our DFT code's, with r²SCAN's for PBEsol. A measurement from the Fermi level is higher by that level's height over the edge. An IAO charge is an atom's charge in our DFT code's intrinsic atomic orbitals, in HSE06, without the hole. Atoms keep their numbers in the clean stack. A depth counts from the plane that divides two layers, which an interface's own atoms can lie on either side of. Both interfaces are Si₃N₄ under SiO₂.", "mean_lines": [{"line": "O 1s", "layer": "amorphous SiO₂", "inner_atoms": 36, "of_which_a_hole_counts_in_the_mean": 3, "shift_eV": "the zero", "O 1s binding energy from the valence edge of amorphous Si₃N₄, eV": {"HSE06": 531.26, "r²SCAN": 531.92, "PBEsol": 532.17}, "standard_deviation_of_their_initial_state_shifts_in_PBEsol_eV": 0.17, "slope_of_the_layer's_initial_state_shifts_along_z_in_PBEsol_eV_per_nm": -0.15, "part of the line that is screening by the other layers, in the continuum model, eV": -0.1}], "atoms_with_a_hole": [{"atom": "O219", "place": "2.1 Å into the amorphous Si₃N₄ from interface 1", "bonds_angstrom": {"Si124": 1.679, "Si158": 1.688}, "bond_angles_degrees": [116], "iao_charge": -0.91, "O 1s shift, eV": {"HSE06": -0.74, "r²SCAN": -0.75, "PBEsol": -0.73}, "parts_of_PBEsol's_shift_eV": {"initial_state": 0.07, "final_state": -0.8}}, {"atom": "O257", "place": "5.7 Å into the amorphous SiO₂ from interface 1", "bonds_angstrom": {"Si111": 1.608, "Si160": 1.613}, "bond_angles_degrees": [152], "iao_charge": -0.94, "O 1s shift, eV": {"HSE06": -0.14, "r²SCAN": -0.12, "PBEsol": -0.14}, "parts_of_PBEsol's_shift_eV": {"initial_state": -0.12, "final_state": -0.02}}, {"atom": "O233", "place": "5.8 Å into the amorphous SiO₂ from interface 2", "bonds_angstrom": {"Si183": 1.616, "Si173": 1.626}, "bond_angles_degrees": [128], "iao_charge": -0.93, "O 1s shift, eV": {"HSE06": -0.14, "r²SCAN": -0.14, "PBEsol": -0.15}, "parts_of_PBEsol's_shift_eV": {"initial_state": -0.18, "final_state": 0.03}}, {"atom": "O247", "place": "5.1 Å into the amorphous SiO₂ from interface 2", "bonds_angstrom": {"Si111": 1.623, "Si133": 1.638}, "bond_angles_degrees": [146], "iao_charge": -0.91, "O 1s shift, eV": {"HSE06": 0.16, "r²SCAN": 0.17, "PBEsol": 0.15}, "parts_of_PBEsol's_shift_eV": {"initial_state": 0.17, "final_state": -0.02}}, {"atom": "O255", "place": "2.1 Å into the amorphous SiO₂ from interface 2", "bonds_angstrom": {"Si142": 1.636, "Si184": 1.659}, "bond_angles_degrees": [138], "iao_charge": -0.91, "O 1s shift, eV": {"HSE06": -0.24, "r²SCAN": -0.23, "PBEsol": -0.24}, "parts_of_PBEsol's_shift_eV": {"initial_state": 0.05, "final_state": -0.29}}], "agreement_of_the_functionals_on_those_shifts": {"margin": 0.1, "all methods": {"on_each_atom's_sign": {"agree": 5, "disagree": 0}, "on_each_pair's_order": {"agree": 7, "disagree": 0, "too_close_to_tell": 3}}, "r²SCAN against HSE06": {"on_each_atom's_sign": {"agree": 5, "disagree": 0}, "on_each_pair's_order": {"agree": 7, "disagree": 0, "too_close_to_tell": 3}, "mean_difference": 0.006, "mean_absolute_difference_as_percent_of_the_mean_size": 3.5, "mean_absolute_difference_in_changes_between_atoms_as_percent_of_their_mean_size": 3.7}, "PBEsol against HSE06": {"on_each_atom's_sign": {"agree": 5, "disagree": 0}, "on_each_pair's_order": {"agree": 7, "disagree": 0, "too_close_to_tell": 3}, "mean_difference": -0.002, "mean_absolute_difference_as_percent_of_the_mean_size": 2.1, "mean_absolute_difference_in_changes_between_atoms_as_percent_of_their_mean_size": 2.6}}, "PBEsol's initial-state shifts of all the O atoms, with no hole": [{"layer": "amorphous SiO₂", "bonded_to": "two Si", "atoms": 72, "mean_eV": -0.03, "range_eV": [-0.43, 0.44]}], "median minutes for one hole on 32 CPUs, with each functional starting from the last one's orbitals": {"PBEsol": 3.3, "r²SCAN": 3.3, "HSE06": 16.1}, "run_times": ["single points of the ground state in VASP, in PBEsol, then r²SCAN, then HSE06 (264 atoms): 2,723 s on 32 vCPUs (AMD EPYC).", "single points with a core hole in VASP, in PBEsol, then r²SCAN, then HSE06, 5 runs (264 atoms): 1,029 to 1,853 s each on 32 vCPUs (AMD EPYC, Intel Xeon)."]}